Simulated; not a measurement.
{"formula": "Cu2ICl3", "space_group": "Pm", "property": "orbital make-up of the electronic states", "method": {"name": "r²SCAN+U+rVV10 (U = 3 eV on Cu), with Löwdin's projections of the states", "program": "our DFT code", "known_error": "In our tests on eleven compounds of Cr to Ni, VASP's U, which acts on other orbitals than our DFT code's, gave the d states 1 to 9 points more of the valence edge, in one made the lowest empty state another band's, and moved the d states' centre up by up to 0.4 eV and the anion's p down by up to 0.6 in the five where those were compared, while another choice of orbitals often changes a share by 10 to 60% of itself."}, "notes": ["Our DFT code projects the states on free atoms' orbitals, made orthogonal by Löwdin's method, and our own script averages over energy, so counts and shares are approximate.", "A shell's centre is the mean energy of the middle 80% of its filled states, over all its element's atoms, and its marks are the means around their 10% and 90% points. Its count includes its share of the bonds, so a formally empty shell has one too.", "Energies are from the valence-band top, and states are counted down to −12 eV, or −17 for I 5p and Cl 3p. A shell may have gaps between its marks, so its centre is a mean and needn't be a level. Weight in a distant band can pull a mark far out, and the centre too.", "The U lowers the filled states of the shell that it acts on and raises the empty ones, so these figures depend on its size.", "The shares of the highest filled and the lowest empty state are means over any states that are degenerate with them. Those within 0.3 eV can differ, since a flatter band nearby can outweigh that state.", "The rest of the states lies in shells that aren't named, such as most elements' outer s, or in no orbital, as between the atoms. Most metals' empty p shells aren't projected on, so their neighbours' counts and shares take in part of that weight.", "These states are calculated without spin–orbit coupling, which would split I 5p.", "The remaining notes are on the crystal's structure and ground state.", "A non-collinear magnetic order, of which none was calculated, may be lower.", "In our tests on five chlorides and bromides, the gap in r²SCAN with a U was up to 1.5 eV too narrow.", "r²SCAN+U+rVV10 can choose the wrong magnetic order, or give one to a crystal that really has none."], "caution": "The crystal's structure or ground state is in some doubt; see the notes after the results.", "structure": {"cell": {"a": 7.129, "b": 3.379, "c": 6.968, "beta": 120.73}, "sites": [["Cu", "1a", 0, 0, 0], ["Cu", "1b", 0.4734, 0.5, 0.4725], ["I", "1a", 0.7442, 0, 0.4648], ["Cl", "1a", 0.2625, 0, 0.4849], ["Cl", "1b", 0.2191, 0.5, -0.002], ["Cl", "1b", 0.776, 0.5, -0.0118]], "relaxed_in": "r²SCAN+U+rVV10 (U = 3 eV on Cu)", "starting_structure": "a calculated one from the Open Quantum Materials Database"}, "values": {"filled_shells": {"Cu 3d": {"electrons_per_atom": 9.5, "centre_eV": -3.87, "lower_mark_eV": -5.5, "upper_mark_eV": -2.1}, "I 5p": {"electrons_per_atom": 5.2, "centre_eV": -2.39, "lower_mark_eV": -4.9, "upper_mark_eV": -0.7}, "Cl 3p": {"electrons_per_atom": 5.5, "centre_eV": -3.23, "lower_mark_eV": -5.4, "upper_mark_eV": -1.4}}, "shares_within_0.3_eV_of_the_valence_band_top_percent": {"I 5p": 54, "Cu 3d": 22, "Cl 3p": 21, "the rest": 3}, "shares_within_0.3_eV_of_the_conduction_band_bottom_percent": {"Cu 3d": 51, "Cl 3p": 40, "I 5p": 7, "the rest": 2}, "shares_of_the_highest_filled_state_percent": {"I 5p": 60, "Cl 3p": 20, "Cu 3d": 18, "the rest": 3}, "shares_of_the_lowest_empty_state_percent": {"Cu 3d": 56, "Cl 3p": 40, "I 5p": 1, "the rest": 3}}, "ground_state": {"method": "r²SCAN+U+rVV10", "program": "our DFT code", "energy_above_hull_meV_per_atom": 36, "magnetic_order": "antiferromagnetic"}, "notes_on_the_results": {"notes": ["The remaining notes are on the crystal's structure and ground state.", "In its magnetic order, a distortion shifts atoms by up to 0.03 Å, which is averaged out in the structure that is given.", "The electrons with a U may settle in several states, and this is the lowest that a search found in this cell.", "The ground state's band edges weren't searched for again with spin–orbit coupling, so its gap with that may be too wide."]}, "run_times": {"this_property": ["Our DFT code, r²SCAN+U+rVV10 single point with density of states (24 atoms, 48 k-points, 384-point k-mesh for the density of states, spin-polarised): 15 min on 16 vCPUs (Intel Xeon)."]}}